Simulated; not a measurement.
{"formula": "SrAu2SiTe4", "space_group": "I222", "property": "refractive index and optical absorption", "method": {"name": "r²SCAN with spin–orbit coupling, by independent particles, with the shift that would give HSE06's gap without the coupling, and without excitons, local fields or phonons", "program": "dft", "known_error": "In our tests it missed 15 measured gaps of compounds of Tl, Pb or Bi by 0.4 eV on average, mostly too low, and eight refractive indices were 4% too high."}, "notes": ["Each transition is smeared by 0.1 eV, which limits how well an onset is placed.", "The remaining notes are on the crystal's structure and ground state.", "The ground state's two gaps alone don't show whether spin–orbit coupling has inverted the bands.", "Without spin–orbit coupling, a narrow gap in r²SCAN+rVV10 of a compound of Sb, Te, Hg or Tl can be too wide as well as too narrow."], "caution": "Some of these results are doubtful; see the notes after them.", "structure": {"cell": {"a": 7.181, "b": 8.289, "c": 8.372}, "sites": [["Sr", "2a", 0, 0, 0], ["Au", "4h", 0.5, 0.3236, 0], ["Si", "2d", 0, 0.5, 0], ["Te", "8k", 0.2019, 0.3261, 0.1796]], "relaxed_in": "r²SCAN+rVV10", "starting_structure": "a calculated one from the Alexandria database"}, "values": {"refractive_index_at_long_wavelengths": 3.09, "electronic_permittivity": 9.57, "refractive_index_at_589_nm": 3.75, "refractive_index_at_589_nm_by_polarisation": {"along a": 4.16, "along b": 3.34, "along c": 3.72}, "birefringence_at_long_wavelengths": 0.423, "birefringence_at_589_nm": 0.826, "abbe_number": null, "onset_of_direct_absorption_at_1_per_μm_eV": 1.55, "onset_above_band_gap_eV": 1.1, "onset_of_direct_absorption_at_10_per_μm_eV": 2.14, "direct_absorption_at_589_nm_per_μm": 8.8, "efficiency_of_an_ideal_solar_cell_0.5_μm_thick_by_direct_absorption_percent": 6.2}, "ground_state": {"method": "r²SCAN+rVV10", "program": "dft", "energy_above_hull_meV_per_atom": 60, "magnetic_order": "none"}, "notes_on_the_results": {"notes": ["Every transition is moved up by 0.24 eV, which without the coupling would make the least direct gap 0.47 eV, as in HSE06. The coupling narrows r²SCAN's least direct gap by 0.01 eV, to 0.22 eV, which the shift makes 0.46 eV. It narrows r²SCAN's band gap by 0.02 eV, and the same change turns the 0.47 eV in HSE06 into 0.45 eV.", "Direct absorption that is under 1 per μm, but can still matter in a thick piece, begins at the least direct gap of 0.46 eV.", "Some polarisation reaches 1 per μm at 1.46 eV, and at 1.67 eV all of them do, a spread of 0.21 eV. By axis, it is first reached at 1.46 eV along a, 1.53 eV along b and 1.67 eV along c.", "Up to 7 eV, the mean ε₂, smoothed, has a peak of 13 at 3.6 eV.", "Light of 589 nm lies above the direct gap, so the index there is the real part of a complex one, which we haven't tested and which can change fast with the wavelength. The mean index rises by 0.1678 from 656 to 486 nm, for an Abbe number of 16.4, which doesn't count, since the crystal absorbs at or near those wavelengths.", "Sunlight (AM1.5G) offers 66.8 mA/cm² above the band gap of 0.45 eV, of which a film 500 nm thick on a mirror, with no reflection at its front, absorbs 37.0. With only the radiative loss of a perfect absorber with that gap, a film's efficiency would be 6.2%. That is as uncertain as the absorption near the edge.", "Without the coupling, by the same functional and shift, absorption would reach 1 per μm at 1.59 eV, which is 1.12 eV above its band gap of 0.47 eV; the spread between polarisations would be 0.20 eV; at 589 nm the absorption would be 6.6 per μm and the index 3.66; a film's efficiency would be 6.3%.", "The shift exceeds the unshifted direct gap with the coupling, so the strength of the absorption near the edge is uncertain. The coupling could be strong enough here to have inverted the bands, which this crystal's symmetry wouldn't show. If it has, this isn't an ordinary insulator's spectrum.", "The onsets share the error of HSE06's gap. In our tests on 27 semiconductors to which it gave under 1 eV, HSE06 missed the measured gap by 0.2 eV on average."]}, "run_times": {"this_property": ["r²SCAN single point, 2 runs (8 atoms): 10 s (45 k-points) and 20 s (192 k-points) on 4 vCPUs (AMD EPYC).", "r²SCAN single point with band energies (8 atoms, 96 k-points, bands at 107 k-points): 15 s on 16 vCPUs (AMD EPYC).", "r²SCAN single point with band energies (8 atoms, 96 k-points, bands at 4 k-points): 15 s on 4 vCPUs (AMD EPYC).", "HSE06 single point (8 atoms, 4×4×4 k-mesh): 23 s on 16 vCPUs (AMD EPYC).", "HSE06 single point with band energies (8 atoms, 4×4×4 k-mesh, bands at 4 k-points): 51 s on 16 vCPUs (AMD EPYC).", "r²SCAN+SOC single point with band energies (8 atoms, 4×4×4 k-mesh, with a search for the band edges over many further k-points): 18 s on 16 vCPUs (AMD EPYC).", "r²SCAN+SOC ground state and band symmetries (8 atoms, 4×4×4 k-mesh): 52 s on 16 vCPUs (AMD EPYC).", "r²SCAN+SOC single point with independent-particle optics (8 atoms, 108 k-points, 2,916-point k-mesh for the optics, 98 empty bands): 60 min on 16 vCPUs (AMD EPYC).", "r²SCAN single point with independent-particle optics (8 atoms, 108 k-points, 2,916-point k-mesh for the optics, 49 empty bands): 3.8 min on 16 vCPUs (AMD EPYC).", "r²SCAN single point with independent-particle optics (8 atoms, 5×5×5 k-mesh, 49 empty bands): 4.2 min on 4 vCPUs (AMD EPYC).", "Together these used 18 vCPU-hours."]}}